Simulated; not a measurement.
{"formula": "Pd2Ge", "space_group": "P-62m", "property": "relaxed structure and ground state", "method": {"name": "revPBE+D3", "program": "dft", "in_general": "The crystal is relaxed with density functional theory in a plane-wave PAW code, using revPBE+D3, with spin. That is revPBE, a GGA functional, with the D3(BJ) correction for dispersion forces. DFT starts from a learned potential's guess (PET-MAD or PET-OMat) where that lies near the starting structure, and from the starting structure too where the guess goes far. A few collinear magnetic orders are tried wherever a moment survives, and the relaxation keeps the starting symmetry unless such an order lowers it. All this is at 0 K, for perfectly ordered crystals, without zero-point energy, spin–orbit coupling or a Hubbard U."}, "structure": {"cell": {"a": 6.771, "c": 3.289}, "sites": [["Pd", "3f", 0.388, 0, 0], ["Pd", "3g", 0.7256, 0, 0.5], ["Ge", "1a", 0, 0, 0], ["Ge", "2d", "1/3", "2/3", 0.5]], "relaxed_in": "revPBE+D3", "starting_structure": "a calculated one from the Materials Project", "before_relaxation": {"space_group": "P-62m", "cell": {"a": 6.693, "c": 3.498}, "sites": [["Pd", "3f", 0.3936, 0, 0], ["Pd", "3g", 0.7334, 0, 0.5], ["Ge", "1a", 0, 0, 0], ["Ge", "2d", "1/3", "2/3", 0.5]]}}, "values": {"volume_Å3_per_atom": 14.51, "density_g_per_cm3": 10.89, "formation_energy_eV_per_atom": -0.605, "band_gap_eV": 0.0, "magnetic_order": "none"}, "notes_on_the_results": {"notes": ["Relaxed Pd₂Ge: space group P-62m, 9 atoms in the primitive cell, 14.51 Å³ per atom, 10.89 g/cm³", "Neighbours: Pd1 has 5 Ge (1 at 2.63 and 4 at 2.66 Å) and 6 Pd (2 at 2.82 and 4 at 2.86 Å). Pd2 has 4 Ge at 2.48 Å and 6 Pd (2 at 2.82 and 4 at 2.86 Å). Ge1 has 9 Pd (6 at 2.48 and 3 at 2.63 Å). Ge2 has 9 Pd (3 at 2.48 and 6 at 2.66 Å). The shortest Ge–Ge distance is 3.29 Å.", "Formation energy: −0.605 eV per atom, from fcc Pd (space group Fm-3m) and Ge (space group Fd-3m).", "Magnetism: no moments. No lower state came from starting with parallel spins.", "Band gap (revPBE+D3): none, so it is a metal. Its electrons could fill whole bands, but these overlap the next by at least 1.93 eV. The density of states at the Fermi level, averaged over about 0.1 eV, is 0.21 per eV per atom."]}, "run_times": {"this_calculation": ["revPBE+D3 single point, 5 runs (9 atoms): from 9 s (112 k-points, spin-polarised) to 18 s (960 k-points) on 4 vCPUs (Intel Xeon), summing to 61 s.", "revPBE+D3 relaxation, 2 runs (9 atoms, 396 k-points): 13 s (2 steps) and 27 s (7 steps) on 4 vCPUs (Intel Xeon).", "revPBE+D3 single point with band energies (9 atoms, 432 k-points, bands at 162 k-points): 22 s on 4 vCPUs (Intel Xeon).", "s-dftd3, D3 dispersion energies at several volumes (9 atoms): 1 s on 4 vCPUs (AMD EPYC).", "Together these used 8.3 vCPU-minutes."]}}